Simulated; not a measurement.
{"formula": "Sc4Zn2InGa", "space_group": "R-3m", "property": "surface energy and work function", "of": {"face": "(0 0 0 1)", "termination": "half a plane of In, with Sc at 1.09 Å beneath it as cut"}, "method": {"name": "r²SCAN on a slab", "program": "dft", "known_error": "In our r²SCAN tests, work functions were 0.2 eV too low on average and up to 0.7 (37 faces of 16 crystals), and five elements' mean surface energies within 21% of measurement; compounds' are untested."}, "notes": ["The surface stress is rough: in our test on one face of a metal, it went from 0.8 to 1.9 N/m with the mesh and the thickness.", "The cut leaves half of one plane on each side, and a face that ends in a whole plane can have very different values.", "The cut breaks 20.1 Sc–In (2.97 to 3.03 Å), 15.1 Sc–Sc (3.52 Å), 15.1 Zn–In (3.35 Å) and 10.1 Sc–Zn (2.97 Å) bonds per nm², for the two new faces together.", "The slab is bare and stoichiometric. A learned potential (PET-OMat) chose its cut and starting positions, from which r²SCAN relaxed it. A reconstruction may have been missed, and no other thickness was tried."], "values": {"surface_energy_J_per_m2": 1.46, "work_function_eV": 4.16, "tensile_surface_stress_averaged_over_directions_N_per_m": 1.8, "outer_atoms_move_out_from_slab_middle_A": {"In": -0.06}}, "structure": {"cell": {"a": 4.792, "c": 23.459}, "sites": [["Sc", "6c", 0, 0, 0.1293], ["Sc", "6c", 0, 0, 0.3796], ["Zn", "6c", 0, 0, 0.2529], ["In", "3a", 0, 0, 0], ["Ga", "3b", 0, 0, 0.5]], "relaxed_in": "r²SCAN", "starting_structure": "a calculated one from the Alexandria database", "slab": {"atoms": 32, "thickness_A": 15.6, "surface_cell": {"a": 4.79, "b": 8.3, "gamma": 90.0}}}, "ground_state": {"method": "r²SCAN", "program": "dft", "energy_above_hull_meV_per_atom": 12, "magnetic_order": "none"}, "notes_on_the_results": {"notes": ["Another cut of this face gives 1.46 J/m², as the mean of its two sides.", "Another cut of this face gives 1.45 J/m², as the mean of its two sides."]}, "run_times": {"this_property": ["The learned potential PET-OMat, first guess at the structure, which DFT may not use (8 atoms): 11 s on 4 vCPUs (Intel Xeon).", "The learned potential PET-OMat, screening and relaxations of candidate slabs, 3 runs (at most 112 atoms): from 30 s (1 face) to 2.3 min (15 faces) on 16 vCPUs, summing to 3.4 min.", "r²SCAN relaxation in a fixed cell, 6 runs (cell with vacuum): from 22 s (16 atoms, 64 k-points, 4 steps) to 1.7 min (48 atoms, 24 k-points, 5 steps) on 16 vCPUs (Intel Xeon), summing to 7.2 min.", "r²SCAN single point, 11 runs: from 19 s (8 atoms, 1,296 k-points) to 3.0 min (48 atoms, 48 k-points, cell with vacuum) on 16 vCPUs (Intel Xeon), summing to 14 min.", "Together these used 6.7 vCPU-hours.", "These runs were for 6 cuts of its faces together."]}}